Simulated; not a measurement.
{"fragment": "CH2NCH", "formula": "C2H3N", "face": "TaSi₂(10-12)", "about": "Part of a network of reactions for the thermal atomic layer deposition of TaSi2 on itself. The slab was cut from the crystal at rev-vdW-DF2's lattice (a = 4.800, c = 6.586 Å), and is 7.6 Å thick, with its lowest 52% of atoms held and Si outermost. In rev-vdW-DF2 it had the lowest surface energy of 24 endings of 6 low-index faces that aren't polar, each in its smallest cell, at chemical potentials midway between those of the film's equilibria with its two neighbouring solids. In rev-vdW-DF2's tests of this slab with Cl, CO and an adatom, a finer k-mesh than the energies' moved an energy of adsorption by up to 0.009 eV (0.6%), a wider cell (where the site was the same) by 0.01 eV (0.7%), and more held layers by 0.06 eV (3.8%), where the percentages are of those energies' mean size.", "method": "Plane-wave PAW DFT. rev-vdW-DF2 made the structures and vibrations, from starts that learned potentials proposed, and r²SCAN+rVV10, optB88-vdW and RPBE are single points on those structures. optB88-vdW is close kin to rev-vdW-DF2, so their agreement shows little, and RPBE has no dispersion, so it binds large fragments too weakly. A star marks what is adsorbed. Each fragment is alone in its cell on a clean face, where a film that grows is crowded and rough. Energies are electronic, with no zero-point energy unless they say so. The slab is Ta27Si60, with its lowest 45 atoms held, in a cell of 1.53 nm² by 22.5 Å, with a dipole correction. Its k-mesh is 2×2 shifted for structures and 3×3 shifted for energies, which are extrapolated from a Gaussian smearing of 0.2 eV. Each energy had a search for lower electronic states. rev-vdW-DF2's also tested for a magnet, and the other methods have spin only where it found one. Free molecules and solids were relaxed in rev-vdW-DF2 too, in cells and meshes of their own, and each method has one cutoff for them and the slab. Atoms count as bonded within 1.22 times the sum of their covalent radii plus 0.1 Å, and hollows of different stacking aren't told apart. Wavenumbers are with the slab held still, so by the reduced mass the stretch of a bond to one of its atoms is too low, by up to about half where that atom is much the lighter.", "search": "The learned potential PET-MAD relaxed 112 starts, which were made by docking it at random sites. It then tried 64 changes to the lowest. Another learned potential relaxed 144 more starts. DFT relaxed 6 of the proposed structures. Its state came from none of those searches' starts, but from a second search or a saddle's descent.", "known_errors": ["Against 9 binding energies of H, O and small molecules on Ru, Rh and Ir, derived from measurements, the mean absolute error was 0.33 eV (29% of the mean size) in rev-vdW-DF2, 0.49 (43%) in r²SCAN+rVV10, 0.33 (29%) in optB88-vdW and 0.29 (25%) in RPBE. In rev-vdW-DF2, all of them were too strong. RPBE's error is mostly that of NH₃ and two alkanes, which it binds too weakly or not at all. In rev-vdW-DF2, 7 differences between them of over 0.2 eV (0.61 on average) were 25% off, and 100% had the right sign. So rev-vdW-DF2 missed our pass mark (0.2 eV and 25%, with differences under 50% off and 85% right in sign). Trends between faces are barely tested. No measured case had a halogen, a precursor or a large ligand, or was on Mo or a compound.", "A random 75 early fragments were searched again, about three times as hard and from another seed. In rev-vdW-DF2 that found a state over 0.1 eV lower (3% of a mean formation energy) in 6 of them, by at most 0.8 eV. The larger ones among them had had about 50 to 65 starts on PET-MAD, where later ones have 112."], "first_starts_that_became_something_else_on_PET-MAD": {"cyclo[CH2CHN]*": 1}, "formation_energy_eV": {"reaction": "2 CH4(g) + NH3(g) → CH2NCH* + 4 H2(g)", "rev-vdW-DF2": 1.9, "r²SCAN+rVV10": 2.23, "optB88-vdW": 1.83, "RPBE": 3.14, "range": "1.31 eV, 58% of their mean size (0.40 eV without RPBE)", "signs": "agree"}, "in_rev-vdW-DF2": {"bonded": "C to 1 Si and 1 Ta; N to 2 Ta; C to 1 Si", "bonds_to_the_slab_Å": {"C1–Si(s)": [1.88], "C1–Ta(s)": [2.31], "N3–Ta(s)": [2.23, 2.24], "C4–Si(s)": [1.94]}, "own_bonds_Å": {"C1–H2": 1.1, "C1–N3": 1.42, "N3–C4": 1.49, "C4–H5": 1.11, "C4–H6": 1.11}, "bader_charge_e": -1.95, "bader_charges_e": {"C1": -0.56, "H2": 0.05, "N3": -1.16, "C4": -0.33, "H5": 0.03, "H6": 0.02}, "work_function_eV": {"clean": 4.94, "with_it": 4.62}, "d_band_centre_of_the_bonded_atoms_when_clean_eV": 0.59, "largest_move_of_a_slab_atom_Å": 1.05, "poses_and_their_eV_above_it_on_the_structures_mesh": [["C to 1 Si and 1 Ta; N to 2 Ta; C to 1 Si", 0.0], ["C to 1 Si and 1 Ta; N to 2 Ta; C to 1 Si", 0.33], ["C to 1 Si and 1 Ta; N to 2 Ta; C to 1 Si", 0.52], ["C to 1 Si and 1 Ta; N to 2 Ta; C to 1 Si", 0.54], ["C to 1 Si and 1 Ta; N to 1 Si and 1 Ta; C to 1 Ta", 0.56], ["C to 1 Si and 2 Ta; N to 1 Ta", 0.73]], "structure_Å": "C1 0.00 0.00 0.63; H2 0.33 -0.36 1.61; N3 -1.21 -0.57 0.17; C4 -1.84 -1.58 1.06; H5 -2.43 -1.05 1.84; H6 -1.08 -2.21 1.56; Ta(s) 0.37 -1.27 -1.26; Si(s) 0.99 1.27 -0.34; Ta(s) -2.59 -0.08 -1.52; Si(s) -3.03 -2.62 -0.07"}, "notes_on_the_results": {"doubts": ["It moves an atom of the slab by 1.05 Å, so it doesn't simply lie on the face as that was cut."]}, "run_times": ["a search for a fragment's poses with the learned potential PET-MAD (93 atoms): 412 s on 16 vCPUs (AMD EPYC).", "relaxations with a learned potential, and not DFT (93 atoms): 20 s on one shared H100.", "rev-vdW-DF2 relaxation of a slab, 7 runs (87 to 93 atoms): 36 to 206 s each on 16 vCPUs (AMD EPYC, Intel Xeon).", "rev-vdW-DF2 single point on a slab, with a search for lower electronic states, 3 runs (87 to 93 atoms): 24 to 371 s each on 16 vCPUs (AMD EPYC).", "r²SCAN+rVV10 single point on a slab, with a search for lower electronic states, 2 runs (87 to 93 atoms): 109 to 275 s each on 16 vCPUs (AMD EPYC).", "optB88-vdW single point on a slab, with a search for lower electronic states, 2 runs (87 to 93 atoms): 45 to 101 s each on 16 vCPUs (AMD EPYC).", "RPBE single point on a slab, with a search for lower electronic states, 2 runs (87 to 93 atoms): 39 to 64 s each on 16 vCPUs (AMD EPYC).", "rev-vdW-DF2 force constants of an adsorbate by finite differences in the DFT code (93 atoms): 646 s on 16 vCPUs (AMD EPYC)."]}